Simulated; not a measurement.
{"formula": "BaFeF5", "space_group": "P2_1/c", "property": "lattice thermal conductivity", "of": {"temperature_K": 600}, "method": {"name": "the phonons' Boltzmann equation with three-phonon, four-phonon and isotope scattering but none by spins, and wave-like tunnelling between branches, on forces from r²SCAN+U", "program": "The DFT code, phono3py 4.13 and FourPhonon 1.3, with our own scripts for the force constants", "known_error": "In our tests near 300 K, some in PBEsol, crystals that were too anharmonic for this method or had imaginary modes came out at 0.3 to 4 times the measured value."}, "notes": ["The forces are those of the ferrimagnetic state that was calculated, at 0 K. Heat that the spins carry is left out, and so is their scattering of phonons. That scattering would lower the lattice's part, above all where the spins are disordered. In our test at 300 K, MnF₂, MnO and MnTe, and NiO and Fe₂O₃ with a U, came out at 0.7 to 1.4 times their measured conductivities, but Cr₂O₃ at 3.4 times.", "An element's sites are numbered in the order in which the structure lists them.", "Wavevectors q are in the reciprocal axes of the conventional cell.", "The remaining notes are on the crystal's structure and ground state.", "In our tests on five chlorides and bromides, the gap in r²SCAN with a U was up to 1.5 eV too narrow. We have tested no fluoride, whose gap may be several eV too narrow.", "r²SCAN+U can choose the wrong magnetic order, or give one to a crystal that really has none."], "caution": "Some of these results are doubtful; see the notes after them.", "structure": {"cell": {"a": 9.549, "b": 7.926, "c": 14.385, "beta": 128.03}, "sites": [["Ba", "4e", 0.1668, 0.2133, 0.3547], ["Ba", "4e", 0.2747, 0.7158, 0.5448], ["Fe", "4e", 0.2877, 0.2074, 0.6595], ["Fe", "4e", 0.3099, 0.6914, 0.3156], ["F", "4e", 0.0674, 0.2142, 0.6339], ["F", "4e", 0.1221, 0.7239, 0.1507], ["F", "4e", 0.155, 0.5558, 0.333], ["F", "4e", 0.2144, 0.6202, 0.8467], ["F", "4e", 0.2296, 0.0464, 0.5418], ["F", "4e", 0.2288, 0.1156, 0.0508], ["F", "4e", 0.3768, 0.0206, 0.7807], ["F", "4e", 0.3888, 0.1553, 0.2969], ["F", "4e", 0.4623, 0.6957, 0.7877], ["F", "4e", 0.4963, 0.6845, 0.4816]], "relaxed_in": "r²SCAN+U (U = 2.5 eV on Fe)", "starting_structure": "a measured one from the Crystallography Open Database"}, "values": {"conductivity_W_per_m_K": null}, "ground_state": {"method": "r²SCAN+U", "program": "dft", "energy_above_hull_meV_per_atom": 0, "magnetic_order": "ferrimagnetic"}, "notes_on_the_results": {"notes": ["The conductivity isn't settled, since at 600 K the calculated widths of its phonons are on average 11.4% of their frequencies, and we trust this perturbation theory only up to 8%. The fitted force constants give no imaginary phonon.", "The solution itself came to 0.83 W/(m K), as a mean over directions. That and the figures below may be far off, and count as no values. In our tests, crystals that were too anharmonic mostly came out at 0.4 to 0.9 times their measured conductivities, but CuI at 4 times. The force constants were fitted to the forces in 70 randomly displaced supercells, with Born charges found by perturbation theory with PBEsol+U, on the crystal as relaxed in that, with a U of 3.5 eV on Fe.", "By direction, the solution came to 0.88 W/(m K) along a, 0.81 along b and 0.92 along c, and its principal values are 0.75, 0.81 and 0.94. The lowest lies 18° from the normal to b and c.", "The heat capacity is 2.60 MJ/(m³ K). In displacements as large as classical thermal motion's, the cubic forces are 29% of the harmonic ones. The strongest bonds set that figure, which says little of a loosely held atom. Over all the modes, most of which carry little heat, the phonons' widths are on average 11.4% of their frequencies. Four-phonon collisions make 26% of the scattering of those that carry the heat.", "Half of the heat is carried by phonons below 35 cm⁻¹, and nine tenths below 97, in a spectrum that reaches 580. Half is carried by free paths of over 5.9 nm, in modes that hold 0.46% of the heat capacity. Half is carried by phonons that are faster than 2.0 km/s, and half by those that live longer than 2.5 ps. These medians follow whichever modes still carry the heat, so more scattering can raise them.", "By frequency, in steps of 50 cm⁻¹ from zero, the shares of the heat are 74, 16, 2, 1, 1 and 1%, with 5% above 300. By branch, counted from the lowest at each wavevector, the first 6 carry 29, 29, 11, 4, 4 and 1%, and the other 162 together 22%.", "These are the 8 modes with the largest shares of the heat on this mesh of 75 wavevectors, each with its number of equivalent wavevectors, its frequency, speed and lifetime, and their joint share: branch 1 at q = (1/5, 1/5, −1/3), ×4, 25 cm⁻¹, 2.4 km/s, 6.3 ps, 4.8%; branch 2 at q = (1/5, 0, −1/3), ×2, 21 cm⁻¹, 2.6 km/s, 9.1 ps, 4.6%; branch 2 at q = (0, 1/5, 0), ×2, 18 cm⁻¹, 2.0 km/s, 12 ps, 4.0%; branch 2 at q = (1/5, 0, 0), ×2, 20 cm⁻¹, 2.2 km/s, 10 ps, 3.8%; branch 1 at q = (1/5, 0, −1/3), ×2, 16 cm⁻¹, 2.0 km/s, 12 ps, 3.4%; branch 1 at q = (1/5, 1/5, 0), ×4, 27 cm⁻¹, 2.0 km/s, 5.5 ps, 3.1%; branch 1 at q = (0, 1/5, 0), ×2, 13 cm⁻¹, 1.5 km/s, 18 ps, 3.0%; branch 2 at q = (1/5, 1/5, −1/3), ×4, 33 cm⁻¹, 2.6 km/s, 3.3 ps, 2.9%. The modes nearest Γ also stand for the longer waves that the mesh misses, so their shares, and those of the lowest frequencies, depend on the mesh. The four-phonon rates are sampled at random, so the lifetime and share of a mode that is scattered mostly that way can be far off.", "It would be 16% higher without four-phonon scattering, the same with one isotope of each element, and the same by relaxation times, which treat every collision as resisting the flow. Tunnelling between modes gives 63% of it, or 0.52 W/(m K), which is left out of the shares of the heat above. Our own correction for the longest sound waves, which phono3py's mesh samples poorly, gives 8% of the conductivity. In grains of 100 nm, whose walls scatter every phonon, it is 0.80 W/(m K), or 96% as much. That includes 0.52 W/(m K) of tunnelling, which was calculated again with the walls' scattering added to the modes' widths. Of the heat in those grains, tunnelling aside, half is carried below 38 cm⁻¹ and nine tenths below 106, and the lowest three branches carry 67%. With tunnelling, the conductivity within such a grain is 0.85 W/(m K) along a, 0.78 along b and 0.89 along c. Tunnelling isn't calculated again for the mean values without four-phonon scattering and with one isotope of each element, but is held at 0.52 W/(m K).", "By the fitted force constants, the lowest optical mode at Γ is 43 cm⁻¹, moving the atoms mostly along b, with 66% of its kinetic energy on Ba (38% on Ba2 and 28% on Ba1), 22% on F and 12% on Fe; and the lowest mode of the waves that double the cell, at q = (0, 0, 1/2), is 26 cm⁻¹, moving the atoms mostly along b, with 50% of its kinetic energy on Ba (25% on Ba1 and 25% on Ba2), 32% on F and 18% on Fe. Under 40 cm⁻¹ the fit can be off by tens of cm⁻¹, and can hide a weak instability. A mode can be low because its atoms are heavy, so these shares needn't show which atom is held most loosely.", "At 600 K its phonons are strongly damped. Heat then also shifts their frequencies, which is left out, and can change the value by a third or more.", "A separate calculation of its harmonic spectrum, by frozen waves, found no imaginary mode at its own wavevectors.", "The remaining notes are on the crystal's structure and ground state.", "Its opposed Fe moments are equal, as in an antiferromagnet, and it counts as ferrimagnetic only because no symmetry relates their sites."]}, "run_times": {"this_property": ["Drawing of randomly displaced supercells: 9 s on 4 vCPUs (Intel Xeon).", "r²SCAN+U single point, 74 runs (spin-polarised): from 14 s (168 atoms, 1 k-point) to 6.0 min (280 atoms, 4 k-points) on 16 vCPUs, summing to 2.2 h.", "PBEsol+U single point, 2 runs (56 atoms, spin-polarised): 17 s (12 k-points) and 45 s (48 k-points) on 16 vCPUs (Intel Xeon).", "PBEsol+U relaxation (56 atoms, 12 k-points, spin-polarised, 5 steps): 47 s on 16 vCPUs (Intel Xeon).", "PBEsol+U single point with band energies, 2 runs (56 atoms, 48 k-points, spin-polarised): 1.9 min (bands at 31 k-points) and 2.4 min (bands at 60 k-points) on 16 vCPUs (Intel Xeon).", "PBEsol+U DFPT permittivity and Born charges with their ground state (56 atoms, 18 k-points, further k-points of its own for the field's response, spin-polarised): 5.9 min on 16 vCPUs (Intel Xeon).", "phono3py and FourPhonon, phonon Boltzmann transport with three-phonon scattering and randomly sampled four-phonon processes, after a fit of force constants to given forces (56 atoms, 75 three-phonon q-points): 23 min on 32 vCPUs (AMD EPYC).", "Together these used 52 vCPU-hours."]}}